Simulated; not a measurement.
{"formula": "CrPd", "space_group": "Pnma", "property": "electric field gradients and quadrupole couplings", "method": {"name": "r²SCAN", "program": "our DFT code", "known_error": "In our tests on 74 crystals, none a known magnet or with a U, 83 quadrupole couplings lay typically 10% from the measured ones, but small ones can be far off, and in four salts with nearly degenerate d orbitals Fe's Mössbauer splittings were mostly 1.6 to 3 times too large."}, "notes": ["The gradients are for atoms at rest. Vzz is the tensor's principal value of largest size. A coupling is the size of eQVzz/h, for the isotope's tabulated quadrupole moment Q (Stone, IAEA, INDC(NDS)-0833, 2021). A site's number counts its element's sites in the structure's order.", "The gradients are those of the magnetic state, whose order, uneven filling of the orbitals or slight distortion can give a site a gradient or an asymmetry that the structure's symmetry forbids. Where it makes a site's atoms differ, the largest is given. An NQR line leaves out the hyperfine field of that order, which would split it.", "The remaining notes are on the crystal's structure and ground state.", "r²SCAN puts the magnetic metals Cr, Fe and Co too low in energy beside many of their compounds, so one that has been made can seem unstable, most of all where that element is among its competing phases.", "A non-collinear magnetic order, of which none was calculated, may be lower.", "r²SCAN can give a metal moments that are too large, or that the real one lacks, and can choose the wrong order.", "r²SCAN's large moments on Cr made several metals' volumes over 5% too large in our tests."], "caution": "Some of these results are doubtful; see the notes after them.", "values": {"sites": {"Cr1": {"Vzz_1e21_V_per_m2": -0.96, "asymmetry": 0.7, "Vzz_axis": "at 20° to its shortest bond (to Pd)", "isotope": "53Cr", "quadrupole_coupling_size_MHz": 3.48, "highest_NQR_line_MHz": 1.87}, "Cr2": {"Vzz_1e21_V_per_m2": -0.97, "asymmetry": 0.5, "Vzz_axis": "at 36° to its shortest bond (to Pd)", "isotope": "53Cr", "quadrupole_coupling_size_MHz": 3.5, "highest_NQR_line_MHz": 1.82}, "Pd1": {"Vzz_1e21_V_per_m2": -2.32, "asymmetry": 0.94, "isotope": "105Pd", "quadrupole_coupling_size_MHz": 37.0, "highest_NQR_line_MHz": 9.9}, "Pd2": {"Vzz_1e21_V_per_m2": -2.27, "asymmetry": 0.25, "isotope": "105Pd", "quadrupole_coupling_size_MHz": 36.2, "highest_NQR_line_MHz": 10.7}}}, "structure": {"cell": {"a": 9.689, "b": 4.484, "c": 5.447}, "sites": [["Cr", "4c", 0.0782, 0.25, 0.2321], ["Cr", "4c", 0.3265, 0.25, -0.0023], ["Pd", "4c", 0.0761, 0.25, 0.7308], ["Pd", "4c", 0.3283, 0.25, 0.4953]], "relaxed_in": "r²SCAN", "starting_structure": "a calculated one from the Alexandria database"}, "ground_state": {"method": "r²SCAN", "program": "our DFT code", "energy_above_hull_meV_per_atom": 48, "magnetic_order": "antiferromagnetic"}, "notes_on_the_results": {"notes": ["At Cr2, a coarser mesh of k-points changes the gradient by 5%.", "By Löwdin's projections, Cr1's d orbitals hold 4.93 electrons, and dxy + dx²−y² − (dxz + dyz)/2 − dz² is −0.06, with z along the axis of Vzz; Cr2's d orbitals hold 4.94 electrons, and dxy + dx²−y² − (dxz + dyz)/2 − dz² is −0.09, with z along the axis of Vzz. These counts move charge from anions to cations, so they compare only between sites with like neighbours, and to about 0.03 electron. A positive imbalance makes Vzz more positive, but uneven p orbitals, which aren't counted, often outweigh it.", "The gradient at Pd1 and Pd2 is what is left of large parts that cancel. In our repeats of gradients over 0.3 × 10²¹ V/m² that passed our other checks, our DFT code's and VASP's sizes differed by over a quarter at 3 of 36 sites of Pd and 12 of 55 of Pt.", "At Pd1 and Pd2, a coarser mesh of k-points may change the gradient by up to a quarter, or by 0.04 × 10²¹ V/m² where it is small.", "Where the asymmetry is near 1, Vzz's sign and axis say little.", "The remaining notes are on the crystal's structure and ground state.", "The crystal lies 48 meV per atom above another structure of this formula, one built by analogy with a form of CrPt, in space group P4/mmm.", "In its magnetic order, a distortion strains the crystal by up to 0.7% and shifts atoms by up to 0.04 Å, which is averaged out in the structure that is given."]}, "run_times": {"this_property": ["Our DFT code, r²SCAN single point with electric field gradients, 2 runs (32 atoms, spin-polarised): 1.8 min (120 k-points) and 2.4 min (216 k-points) on 16 vCPUs (Intel Xeon).", "Our DFT code, r²SCAN single point (32 atoms, 192 k-points, spin-polarised): 3.0 min on 16 vCPUs (Intel Xeon).", "Together these used 1.9 vCPU-hours."]}}